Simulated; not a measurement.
{"material": "amorphous Al₀.₆La₀.₄O₀.₉₁N₀.₃₉ on GaN", "family": "amorphous insulators on GaN and silicon carbide", "design": {"channel": "GaN", "host": "Al", "guest": "La", "share": 0.4, "nitrogen": 0.3}, "what": "one periodic stack of amorphous Al₀.₆La₀.₄O₀.₉₁N₀.₃₉ and GaN(0001), with two interfaces", "formula": "Al30Ga120La20H18N142O51", "method": "Quenched from the melt with the learned potential PET-MAD, and partly relaxed in r²SCAN with the channel's inner planes held. The barriers use this stack's line-up, HSE06 edges for the channel, and dielectric-dependent PBE0 edges for the vibrating glass. The channel is two mirrored halves, whose backs are capped with hydrogen and face each other across a gap.", "check_against_measurements": {"summary": "Barriers for holes were compared with 18 photoemission values from three groups, mostly of simple oxides on GaN. A change of insulator within one group's values was 0.63 eV off, against 1.03 eV for predicting no change, but among the metal oxides alone it was hardly better than predicting no change. Barriers for electrons failed the same check (1.6 eV off, no better than no change), and oxynitrides, the interface's own dipole and the other properties are unchecked.", "properties": {"barrier for holes": {"bar": "missed, with an error in a change of 0.63 eV, where 0.5 was allowed and predicting no change gives 1.03", "least_change_taken_as_resolved": "0.65 eV"}}, "failed": {"barrier for electrons": "an error in a change of 1.63 eV, against a bar of 0.50 and 1.60 for predicting no change"}}, "known_limit": "Against 12 measured cases on GaN and SiC, ten of this method's conduction edges were within about 0.8 eV, as often high as low. MgO's was about 3 eV too low, and that of an oxide of Al and Ti 1.5 eV too high. So a change in the barrier for electrons between insulators was no better than predicting none.", "caveats": ["By our own rule, a cell is partly crystallised if its cations' strongest Bragg peak is over half a perfect crystal's. Glassy ones have 0.15 to 0.4 of it, and some lie between.", "The hybrid's gaps of these glasses can miss those of real films by about 2 eV either way. Silica's is 9.9 eV against a measured 8.9 (Afanas'ev and Stesmans, 2000), and MgO's barriers on GaN are 2.3 eV for holes and 0.1 for electrons, against a measured 1.2 and 2.8 (Supardan and colleagues, 2019)."], "against_photoemission": "This very pair wasn't compared. In the check's Al₂O₃ on GaN, the insulator's conduction edge over the channel's valence edge is 0.13 eV above the median of 3 series of measurements (whose values span 0.8 eV), and the barrier for holes is within 0.1 eV of the median of 2 series of measurements (whose values span 0.8 eV). In the check's Al₀.₆₄Ti₀.₃₆O₁.₆₈ on GaN, the insulator's conduction edge over the channel's valence edge is 1.55 eV above one group's measured value, and the barrier for holes is 0.66 eV above one group's measured value. Nitrogen moves the valence edge, and this design may miss by another amount.", "quench_ps": 13.8, "partly_crystallised": false, "strongest_bragg_peak_of_the_cations": 0.233, "barriers_ev": {"electrons": 2.11, "holes": -0.887}, "r2scan_gap_at_one_k_point_ev": 0.771, "largest_force_left_ev_angstrom": 0.088, "structure_from_learned_potential": {"lattice_angstrom": [[9.567, 5.524, 0.0], [-9.567, 5.524, 0.0], [0.0, 0.0, 47.55]], "sites_fractional": [["Ga", 0.0005, 0.4981, 0.5906], ["Ga", 0.1705, 0.8402, 0.5902], ["Ga", 0.0053, 0.0106, 0.5892], ["Ga", 0.1675, 0.3383, 0.5935], ["Ga", 0.3367, 0.6714, 0.5827], ["Ga", 0.3342, 0.1693, 0.5895], ["Ga", 0.5005, 0.5009, 0.5866], ["Ga", 0.6704, 0.8382, 0.5874], ["Ga", 0.499, 0.0022, 0.5919], ["Ga", 0.6689, 0.335, 0.5873], ["Ga", 0.8345, 0.6719, 0.5851], ["Ga", 0.8379, 0.1704, 0.5946], ["N", 0.1672, 0.6702, 0.5779], ["N", 0.3341, 0.0025, 0.576], ["N", 0.1704, 0.1739, 0.5762], ["N", 0.3343, 0.5033, 0.5762], ["N", 0.5029, 0.8389, 0.576], ["N", 0.5011, 0.3345, 0.5753], ["N", 0.6665, 0.6685, 0.5746], ["N", 0.8371, 0.0059, 0.5768], ["N", 0.6689, 0.1663, 0.5781], ["N", 0.8365, 0.5041, 0.5756], ["N", 0.0037, 0.8398, 0.5766], ["N", 0.0011, 0.3344, 0.5774], ["Ga", 0.1645, 0.6668, 0.5349], ["Ga", 0.3339, 0.0008, 0.5354], ["Ga", 0.1675, 0.1681, 0.5355], ["Ga", 0.332, 0.4978, 0.5345], ["Ga", 0.5018, 0.836, 0.5344], ["Ga", 0.4996, 0.3323, 0.5345], ["Ga", 0.6663, 0.6668, 0.5339], ["Ga", 0.835, 0.0025, 0.5356], ["Ga", 0.6678, 0.1657, 0.5362], ["Ga", 0.8338, 0.4997, 0.5346], ["Ga", 0.0016, 0.8356, 0.5349], ["Ga", 0.9998, 0.3321, 0.5364], ["N", 0.0, 0.5, 0.522], ["N", 0.1667, 0.8333, 0.522], ["N", 0.0, 0.0, 0.522], ["N", 0.1667, 0.3333, 0.522], ["N", 0.3333, 0.6667, 0.522], ["N", 0.3333, 0.1667, 0.522], ["N", 0.5, 0.5, 0.522], ["N", 0.6667, 0.8333, 0.522], ["N", 0.5, 0.0, 0.522], ["N", 0.6667, 0.3333, 0.522], ["N", 0.8333, 0.6667, 0.522], ["N", 0.8333, 0.1667, 0.522], ["Ga", 0.0, 0.5, 0.4808], ["Ga", 0.1667, 0.8333, 0.4808], ["Ga", 0.0, 0.0, 0.4808], ["Ga", 0.1667, 0.3333, 0.4808], ["Ga", 0.3333, 0.6667, 0.4808], ["Ga", 0.3333, 0.1667, 0.4808], ["Ga", 0.5, 0.5, 0.4808], ["Ga", 0.6667, 0.8333, 0.4808], ["Ga", 0.5, 0.0, 0.4808], ["Ga", 0.6667, 0.3333, 0.4808], ["Ga", 0.8333, 0.6667, 0.4808], ["Ga", 0.8333, 0.1667, 0.4808], ["N", 0.1667, 0.6667, 0.4674], ["N", 0.3333, 1.0, 0.4674], ["N", 0.1667, 0.1667, 0.4674], ["N", 0.3333, 0.5, 0.4674], ["N", 0.5, 0.8333, 0.4674], ["N", 0.5, 0.3333, 0.4674], ["N", 0.6667, 0.6667, 0.4674], ["N", 0.8333, 1.0, 0.4674], ["N", 0.6667, 0.1667, 0.4674], ["N", 0.8333, 0.5, 0.4674], ["N", 0.0, 0.8333, 0.4674], ["N", 1.0, 0.3333, 0.4674], ["Ga", 0.1667, 0.6667, 0.4262], ["Ga", 0.3333, 1.0, 0.4262], ["Ga", 0.1667, 0.1667, 0.4262], ["Ga", 0.3333, 0.5, 0.4262], ["Ga", 0.5, 0.8333, 0.4262], ["Ga", 0.5, 0.3333, 0.4262], ["Ga", 0.6667, 0.6667, 0.4262], ["Ga", 0.8333, 1.0, 0.4262], ["Ga", 0.6667, 0.1667, 0.4262], ["Ga", 0.8333, 0.5, 0.4262], ["Ga", 0.0, 0.8333, 0.4262], ["Ga", 1.0, 0.3333, 0.4262], ["N", 0.0, 0.5, 0.4127], ["N", 0.1667, 0.8333, 0.4127], ["N", 0.0, 0.0, 0.4127], ["N", 0.1667, 0.3333, 0.4127], ["N", 0.3333, 0.6667, 0.4127], ["N", 0.3333, 0.1667, 0.4127], ["N", 0.5, 0.5, 0.4127], ["N", 0.6667, 0.8333, 0.4127], ["N", 0.5, 0.0, 0.4127], ["N", 0.6667, 0.3333, 0.4127], ["N", 0.8333, 0.6667, 0.4127], ["N", 0.8333, 0.1667, 0.4127], ["Ga", 0.0, 0.5, 0.3716], ["Ga", 0.1667, 0.8333, 0.3716], ["Ga", 0.0, 0.0, 0.3716], ["Ga", 0.1667, 0.3333, 0.3716], ["Ga", 0.3333, 0.6667, 0.3716], ["Ga", 0.3333, 0.1667, 0.3716], ["Ga", 0.5, 0.5, 0.3716], ["Ga", 0.6667, 0.8333, 0.3716], ["Ga", 0.5, 0.0, 0.3716], ["Ga", 0.6667, 0.3333, 0.3716], ["Ga", 0.8333, 0.6667, 0.3716], ["Ga", 0.8333, 0.1667, 0.3716], ["N", 0.1667, 0.6667, 0.3581], ["N", 0.3333, 1.0, 0.3581], ["N", 0.1667, 0.1667, 0.3581], ["N", 0.3333, 0.5, 0.3581], ["N", 0.5, 0.8333, 0.3581], ["N", 0.5, 0.3333, 0.3581], ["N", 0.6667, 0.6667, 0.3581], ["N", 0.8333, 1.0, 0.3581], ["N", 0.6667, 0.1667, 0.3581], ["N", 0.8333, 0.5, 0.3581], ["N", 0.0, 0.8333, 0.3581], ["N", 1.0, 0.3333, 0.3581], ["H", 0.3333, 1.0, 0.3367], ["H", 0.1667, 0.1667, 0.3367], ["H", 0.3333, 0.5, 0.3367], ["H", 0.5, 0.8333, 0.3367], ["H", 0.6667, 0.6667, 0.3367], ["H", 0.6667, 0.1667, 0.3367], ["H", 0.8333, 0.5, 0.3367], ["H", 0.0, 0.8333, 0.3367], ["H", 1.0, 0.3333, 0.3367], ["Ga", 0.0012, 0.4925, 0.9989], ["Ga", 0.1749, 0.8414, 0.9987], ["Ga", 0.9876, 0.9856, 0.9936], ["Ga", 0.1715, 0.3284, 0.9935], ["Ga", 0.3282, 0.6661, 0.9996], ["Ga", 0.329, 0.1609, 0.0083], ["Ga", 0.5048, 0.5026, 0.0068], ["Ga", 0.6581, 0.8148, 0.9964], ["Ga", 0.5093, 0.9937, 0.0008], ["Ga", 0.6678, 0.3289, 0.0001], ["Ga", 0.8447, 0.6593, 0.9994], ["Ga", 0.8384, 0.1657, 0.0079], ["N", 0.163, 0.6666, 0.0131], ["N", 0.345, 0.0023, 0.0145], ["N", 0.1593, 0.158, 0.0111], ["N", 0.3331, 0.4969, 0.0121], ["N", 0.4997, 0.8245, 0.0136], ["N", 0.4993, 0.3304, 0.0134], ["N", 0.6753, 0.6631, 0.0144], ["N", 0.8261, 0.9902, 0.0119], ["N", 0.6697, 0.1656, 0.0146], ["N", 0.8338, 0.4897, 0.0146], ["N", 0.0051, 0.8358, 0.0126], ["N", 0.0098, 0.3298, 0.0137], ["Ga", 0.1657, 0.6669, 0.0541], ["Ga", 0.3341, 0.9974, 0.0558], ["Ga", 0.1616, 0.1655, 0.0539], ["Ga", 0.331, 0.4995, 0.0544], ["Ga", 0.5004, 0.8315, 0.0544], ["Ga", 0.5017, 0.3336, 0.0563], ["Ga", 0.6701, 0.6687, 0.0553], ["Ga", 0.8324, 0.9959, 0.0542], ["Ga", 0.6658, 0.1667, 0.0558], ["Ga", 0.8343, 0.4998, 0.0547], ["Ga", 0.0011, 0.8344, 0.0535], ["Ga", 0.0032, 0.3357, 0.055], ["N", 0.0, 0.5, 0.0681], ["N", 0.1667, 0.8333, 0.0681], ["N", 0.0, 0.0, 0.0681], ["N", 0.1667, 0.3333, 0.0681], ["N", 0.3333, 0.6667, 0.0681], ["N", 0.3333, 0.1667, 0.0681], ["N", 0.5, 0.5, 0.0681], ["N", 0.6667, 0.8333, 0.0681], ["N", 0.5, 0.0, 0.0681], ["N", 0.6667, 0.3333, 0.0681], ["N", 0.8333, 0.6667, 0.0681], ["N", 0.8333, 0.1667, 0.0681], ["Ga", 0.0, 0.5, 0.1092], ["Ga", 0.1667, 0.8333, 0.1092], ["Ga", 0.0, 0.0, 0.1092], ["Ga", 0.1667, 0.3333, 0.1092], ["Ga", 0.3333, 0.6667, 0.1092], ["Ga", 0.3333, 0.1667, 0.1092], ["Ga", 0.5, 0.5, 0.1092], ["Ga", 0.6667, 0.8333, 0.1092], ["Ga", 0.5, 0.0, 0.1092], ["Ga", 0.6667, 0.3333, 0.1092], ["Ga", 0.8333, 0.6667, 0.1092], ["Ga", 0.8333, 0.1667, 0.1092], ["N", 0.1667, 0.6667, 0.1227], ["N", 0.3333, 1.0, 0.1227], ["N", 0.1667, 0.1667, 0.1227], ["N", 0.3333, 0.5, 0.1227], ["N", 0.5, 0.8333, 0.1227], ["N", 0.5, 0.3333, 0.1227], ["N", 0.6667, 0.6667, 0.1227], ["N", 0.8333, 1.0, 0.1227], ["N", 0.6667, 0.1667, 0.1227], ["N", 0.8333, 0.5, 0.1227], ["N", 0.0, 0.8333, 0.1227], ["N", 1.0, 0.3333, 0.1227], ["Ga", 0.1667, 0.6667, 0.1639], ["Ga", 0.3333, 1.0, 0.1639], ["Ga", 0.1667, 0.1667, 0.1639], ["Ga", 0.3333, 0.5, 0.1639], ["Ga", 0.5, 0.8333, 0.1639], ["Ga", 0.5, 0.3333, 0.1639], ["Ga", 0.6667, 0.6667, 0.1639], ["Ga", 0.8333, 1.0, 0.1639], ["Ga", 0.6667, 0.1667, 0.1639], ["Ga", 0.8333, 0.5, 0.1639], ["Ga", 0.0, 0.8333, 0.1639], ["Ga", 1.0, 0.3333, 0.1639], ["N", 0.0, 0.5, 0.1773], ["N", 0.1667, 0.8333, 0.1773], ["N", 0.0, 0.0, 0.1773], ["N", 0.1667, 0.3333, 0.1773], ["N", 0.3333, 0.6667, 0.1773], ["N", 0.3333, 0.1667, 0.1773], ["N", 0.5, 0.5, 0.1773], ["N", 0.6667, 0.8333, 0.1773], ["N", 0.5, 0.0, 0.1773], ["N", 0.6667, 0.3333, 0.1773], ["N", 0.8333, 0.6667, 0.1773], ["N", 0.8333, 0.1667, 0.1773], ["Ga", 0.0, 0.5, 0.2185], ["Ga", 0.1667, 0.8333, 0.2185], ["Ga", 0.0, 0.0, 0.2185], ["Ga", 0.1667, 0.3333, 0.2185], ["Ga", 0.3333, 0.6667, 0.2185], ["Ga", 0.3333, 0.1667, 0.2185], ["Ga", 0.5, 0.5, 0.2185], ["Ga", 0.6667, 0.8333, 0.2185], ["Ga", 0.5, 0.0, 0.2185], ["Ga", 0.6667, 0.3333, 0.2185], ["Ga", 0.8333, 0.6667, 0.2185], ["Ga", 0.8333, 0.1667, 0.2185], ["N", 0.1667, 0.6667, 0.2319], ["N", 0.3333, 1.0, 0.2319], ["N", 0.1667, 0.1667, 0.2319], ["N", 0.3333, 0.5, 0.2319], ["N", 0.5, 0.8333, 0.2319], ["N", 0.5, 0.3333, 0.2319], ["N", 0.6667, 0.6667, 0.2319], ["N", 0.8333, 1.0, 0.2319], ["N", 0.6667, 0.1667, 0.2319], ["N", 0.8333, 0.5, 0.2319], ["N", 0.0, 0.8333, 0.2319], ["N", 1.0, 0.3333, 0.2319], ["H", 0.3333, 1.0, 0.2534], ["H", 0.1667, 0.1667, 0.2534], ["H", 0.3333, 0.5, 0.2534], ["H", 0.5, 0.8333, 0.2534], ["H", 0.6667, 0.6667, 0.2534], ["H", 0.6667, 0.1667, 0.2534], ["H", 0.8333, 0.5, 0.2534], ["H", 0.0, 0.8333, 0.2534], ["H", 1.0, 0.3333, 0.2534], ["N", 0.6385, 0.6759, 0.6774], ["La", 0.4878, 0.9548, 0.7088], ["N", 0.9539, 0.6767, 0.8104], ["O", 0.7416, 0.9458, 0.7954], ["O", 0.2033, 0.3237, 0.8029], ["O", 0.5156, 0.3598, 0.6766], ["N", 0.1362, 0.4261, 0.7021], ["O", 0.1616, 0.8648, 0.6301], ["La", 0.3206, 0.4916, 0.6712], ["O", 0.4544, 0.9704, 0.6287], ["N", 0.0816, 0.6735, 0.7263], ["O", 0.1997, 0.7397, 0.8355], ["O", 0.829, 0.5296, 0.6734], ["Al", 0.821, 0.4669, 0.9497], ["La", 0.8276, 0.293, 0.8777], ["Al", 0.6907, 0.5384, 0.839], ["O", 0.4392, 0.5312, 0.8844], ["La", 0.7903, 0.973, 0.6646], ["Al", 0.8042, 0.1179, 0.8098], ["O", 0.8395, 0.1563, 0.6326], ["O", 0.2564, 0.0481, 0.9116], ["La", 0.9034, 0.8735, 0.8146], ["O", 0.9274, 0.2218, 0.9183], ["O", 0.5235, 0.5025, 0.6264], ["Al", 0.1134, 0.2481, 0.7073], ["Al", 0.5439, 0.6481, 0.8544], ["Al", 0.3711, 0.2005, 0.6926], ["O", 0.6553, 0.3235, 0.9611], ["O", 0.6672, 0.8127, 0.6251], ["N", 0.9348, 0.959, 0.9547], ["O", 0.5071, 0.4795, 0.8383], ["Al", 0.52, 0.917, 0.8854], ["Al", 0.7633, 0.725, 0.7473], ["La", 0.5178, 0.7501, 0.7853], ["O", 0.1433, 0.047, 0.8274], ["Al", 0.6536, 0.6653, 0.6404], ["O", 0.8359, 0.4598, 0.9128], ["N", 0.6617, 0.8118, 0.7368], ["La", 0.8693, 0.046, 0.7473], ["O", 0.7206, 0.1734, 0.8342], ["Al", 0.7744, 0.2822, 0.7541], ["N", 0.7332, 0.724, 0.8479], ["Al", 0.5407, 0.6883, 0.7107], ["O", 0.2341, 0.8981, 0.962], ["Al", 0.3919, 0.3685, 0.8649], ["O", 0.418, 0.8907, 0.7973], ["O", 0.0105, 0.4639, 0.845], ["La", 0.193, 0.9618, 0.8682], ["Al", 0.0136, 0.6302, 0.8427], ["O", 0.4423, 0.9637, 0.8571], ["Al", 0.8968, 0.5354, 0.729], ["O", 0.9397, 0.8681, 0.7526], ["Al", 0.0034, 0.8519, 0.6433], ["La", 0.0645, 0.4194, 0.7954], ["O", 0.97, 0.4961, 0.6283], ["Al", 0.8074, 0.7603, 0.9452], ["O", 0.2122, 0.3085, 0.8611], ["O", 0.6781, 0.0755, 0.6842], ["O", 0.3779, 0.7723, 0.9027], ["N", 0.4541, 0.2569, 0.7271], ["Al", 0.5719, 0.436, 0.7134], ["La", 0.4555, 0.1052, 0.9365], ["O", 0.4642, 0.5083, 0.7221], ["O", 0.316, 0.9633, 0.7433], ["La", 0.4242, 0.6025, 0.9329], ["Al", 0.8009, 0.5534, 0.7901], ["O", 0.0235, 0.6985, 0.8782], ["Al", 0.8461, 0.6012, 0.8931], ["O", 0.9778, 0.969, 0.8799], ["O", 0.1288, 0.1913, 0.7413], ["N", 0.1884, 0.3451, 0.6318], ["O", 0.8349, 0.6811, 0.6267], ["La", 0.0922, 0.1181, 0.9228], ["Al", 0.2105, 0.5972, 0.7241], ["N", 0.8601, 0.6427, 0.961], ["O", 0.6029, 0.0806, 0.9046], ["La", 0.1433, 0.699, 0.9353], ["O", 0.8315, 0.3547, 0.7197], ["Al", 0.4478, 0.1343, 0.7537], ["N", 0.6385, 0.7622, 0.9576], ["N", 0.7813, 0.708, 0.9081], ["N", 0.7561, 0.585, 0.7231], ["O", 0.6724, 0.3697, 0.6266], ["La", 0.1051, 0.9008, 0.7162], ["Al", 0.8331, 0.5184, 0.638], ["La", 0.5201, 0.1888, 0.8253], ["O", 0.151, 0.5019, 0.9124], ["O", 0.6065, 0.1342, 0.7513], ["N", 0.2167, 0.2088, 0.6821], ["O", 0.0293, 0.0165, 0.6295], ["Al", 0.131, 0.2007, 0.8312], ["O", 0.6783, 0.4232, 0.8115], ["Al", 0.0534, 0.3736, 0.9389], ["O", 0.5572, 0.0104, 0.9633], ["La", 0.2339, 0.5555, 0.8684], ["La", 0.8967, 0.3164, 0.6761], ["N", 0.3849, 0.7068, 0.7022], ["La", 0.3342, 0.3387, 0.7638], ["Al", 0.3827, 0.8298, 0.8322], ["O", 0.7131, 0.6493, 0.781], ["O", 0.8459, 0.4656, 0.7652], ["N", 0.9816, 0.4633, 0.9601], ["Al", 0.7998, 0.665, 0.6877], ["O", 0.4067, 0.19, 0.7845], ["N", 0.2485, 0.6015, 0.7646], ["Al", 0.3337, 0.0072, 0.6432], ["O", 0.9344, 0.1352, 0.6993], ["O", 0.9538, 0.1444, 0.8279], ["Al", 0.7992, 0.8325, 0.8815], ["O", 0.3077, 0.6694, 0.9615], ["La", 0.1891, 0.777, 0.7771], ["Al", 0.1841, 0.1868, 0.644], ["O", 0.7746, 0.4879, 0.8632], ["N", 0.4398, 0.705, 0.8364], ["O", 0.4172, 0.2254, 0.8647], ["N", 0.3474, 0.1768, 0.6299], ["N", 0.8701, 0.2259, 0.7765], ["O", 0.3412, 0.0307, 0.6804], ["N", 0.1826, 0.3302, 0.9543], ["Al", 0.51, 0.3417, 0.6402], ["O", 0.6653, 0.8837, 0.8876], ["La", 0.7273, 0.9986, 0.9369], ["N", 0.9468, 0.838, 0.6783]]}, "structure_after_r2scan": {"lattice_angstrom": [[9.567, 5.524, 0.0], [-9.567, 5.524, 0.0], [0.0, 0.0, 47.55]], "sites_fractional": [["Ga", 0.9974, 0.4973, 0.5914], ["Ga", 0.1673, 0.8395, 0.591], ["Ga", 0.0027, 0.0095, 0.5897], ["Ga", 0.1646, 0.3374, 0.5938], ["Ga", 0.3348, 0.6713, 0.5834], ["Ga", 0.3311, 0.1687, 0.59], ["Ga", 0.4982, 0.5005, 0.5871], ["Ga", 0.6678, 0.8374, 0.5878], ["Ga", 0.4958, 0.0013, 0.5921], ["Ga", 0.6659, 0.3344, 0.5881], ["Ga", 0.8319, 0.6713, 0.586], ["Ga", 0.8345, 0.169, 0.5951], ["N", 0.1649, 0.6698, 0.578], ["N", 0.3307, 0.0016, 0.5761], ["N", 0.1675, 0.1723, 0.5762], ["N", 0.3328, 0.5035, 0.5761], ["N", 0.5008, 0.8389, 0.576], ["N", 0.4987, 0.3341, 0.5754], ["N", 0.6646, 0.6678, 0.5747], ["N", 0.8348, 0.0049, 0.5769], ["N", 0.6658, 0.1661, 0.5782], ["N", 0.8335, 0.5034, 0.5758], ["N", 0.0011, 0.8385, 0.5766], ["N", 0.9978, 0.334, 0.5776], ["Ga", 0.1641, 0.6669, 0.5354], ["Ga", 0.3334, 0.0007, 0.5357], ["Ga", 0.1671, 0.1679, 0.5358], ["Ga", 0.332, 0.498, 0.5348], ["Ga", 0.5014, 0.836, 0.5347], ["Ga", 0.4994, 0.3323, 0.5349], ["Ga", 0.6662, 0.6668, 0.5343], ["Ga", 0.8348, 0.0025, 0.5359], ["Ga", 0.6674, 0.1658, 0.5366], ["Ga", 0.8335, 0.4997, 0.535], ["Ga", 0.0012, 0.8355, 0.5353], ["Ga", 0.9993, 0.3322, 0.5368], ["N", 0.0, 0.5, 0.522], ["N", 0.1667, 0.8333, 0.522], ["N", 0.0, 0.0, 0.522], ["N", 0.1667, 0.3333, 0.522], ["N", 0.3333, 0.6667, 0.522], ["N", 0.3333, 0.1667, 0.522], ["N", 0.5, 0.5, 0.522], ["N", 0.6667, 0.8333, 0.522], ["N", 0.5, 0.0, 0.522], ["N", 0.6667, 0.3333, 0.522], ["N", 0.8333, 0.6667, 0.522], ["N", 0.8333, 0.1667, 0.522], ["Ga", 0.0, 0.5, 0.4808], ["Ga", 0.1667, 0.8333, 0.4808], ["Ga", 0.0, 0.0, 0.4808], ["Ga", 0.1667, 0.3333, 0.4808], ["Ga", 0.3333, 0.6667, 0.4808], ["Ga", 0.3333, 0.1667, 0.4808], ["Ga", 0.5, 0.5, 0.4808], ["Ga", 0.6667, 0.8333, 0.4808], ["Ga", 0.5, 0.0, 0.4808], ["Ga", 0.6667, 0.3333, 0.4808], ["Ga", 0.8333, 0.6667, 0.4808], ["Ga", 0.8333, 0.1667, 0.4808], ["N", 0.1667, 0.6667, 0.4674], ["N", 0.3333, 1.0, 0.4674], ["N", 0.1667, 0.1667, 0.4674], ["N", 0.3333, 0.5, 0.4674], ["N", 0.5, 0.8333, 0.4674], ["N", 0.5, 0.3333, 0.4674], ["N", 0.6667, 0.6667, 0.4674], ["N", 0.8333, 1.0, 0.4674], ["N", 0.6667, 0.1667, 0.4674], ["N", 0.8333, 0.5, 0.4674], ["N", 0.0, 0.8333, 0.4674], ["N", 1.0, 0.3333, 0.4674], ["Ga", 0.1667, 0.6667, 0.4262], ["Ga", 0.3333, 1.0, 0.4262], ["Ga", 0.1667, 0.1667, 0.4262], ["Ga", 0.3333, 0.5, 0.4262], ["Ga", 0.5, 0.8333, 0.4262], ["Ga", 0.5, 0.3333, 0.4262], ["Ga", 0.6667, 0.6667, 0.4262], ["Ga", 0.8333, 1.0, 0.4262], ["Ga", 0.6667, 0.1667, 0.4262], ["Ga", 0.8333, 0.5, 0.4262], ["Ga", 0.0, 0.8333, 0.4262], ["Ga", 1.0, 0.3333, 0.4262], ["N", 0.0, 0.5, 0.4127], ["N", 0.1667, 0.8333, 0.4127], ["N", 0.0, 0.0, 0.4127], ["N", 0.1667, 0.3333, 0.4127], ["N", 0.3333, 0.6667, 0.4127], ["N", 0.3333, 0.1667, 0.4127], ["N", 0.5, 0.5, 0.4127], ["N", 0.6667, 0.8333, 0.4127], ["N", 0.5, 0.0, 0.4127], ["N", 0.6667, 0.3333, 0.4127], ["N", 0.8333, 0.6667, 0.4127], ["N", 0.8333, 0.1667, 0.4127], ["Ga", 0.0, 0.5, 0.3716], ["Ga", 0.1667, 0.8333, 0.3716], ["Ga", 0.0, 0.0, 0.3716], ["Ga", 0.1667, 0.3333, 0.3716], ["Ga", 0.3333, 0.6667, 0.3716], ["Ga", 0.3333, 0.1667, 0.3716], ["Ga", 0.5, 0.5, 0.3716], ["Ga", 0.6667, 0.8333, 0.3716], ["Ga", 0.5, 0.0, 0.3716], ["Ga", 0.6667, 0.3333, 0.3716], ["Ga", 0.8333, 0.6667, 0.3716], ["Ga", 0.8333, 0.1667, 0.3716], ["N", 0.1667, 0.6667, 0.3581], ["N", 0.3333, 1.0, 0.3581], ["N", 0.1667, 0.1667, 0.3581], ["N", 0.3333, 0.5, 0.3581], ["N", 0.5, 0.8333, 0.3581], ["N", 0.5, 0.3333, 0.3581], ["N", 0.6667, 0.6667, 0.3581], ["N", 0.8333, 1.0, 0.3581], ["N", 0.6667, 0.1667, 0.3581], ["N", 0.8333, 0.5, 0.3581], ["N", 0.0, 0.8333, 0.3581], ["N", 1.0, 0.3333, 0.3581], ["H", 0.3333, 1.0, 0.3367], ["H", 0.1667, 0.1667, 0.3367], ["H", 0.3333, 0.5, 0.3367], ["H", 0.5, 0.8333, 0.3367], ["H", 0.6667, 0.6667, 0.3367], ["H", 0.6667, 0.1667, 0.3367], ["H", 0.8333, 0.5, 0.3367], ["H", 0.0, 0.8333, 0.3367], ["H", 1.0, 0.3333, 0.3367], ["Ga", 0.0001, 0.4928, 0.999], ["Ga", 0.1736, 0.8405, 0.9992], ["Ga", 0.9871, 0.9866, 0.9932], ["Ga", 0.1681, 0.3273, 0.9938], ["Ga", 0.3283, 0.6659, 0.9988], ["Ga", 0.328, 0.1615, 0.0077], ["Ga", 0.5041, 0.5048, 0.0056], ["Ga", 0.6585, 0.8183, 0.997], ["Ga", 0.5075, 0.9951, 0.0004], ["Ga", 0.6668, 0.3303, 0.9999], ["Ga", 0.8443, 0.6608, 0.9995], ["Ga", 0.8379, 0.1681, 0.0076], ["N", 0.1634, 0.6667, 0.0132], ["N", 0.3443, 0.0034, 0.0148], ["N", 0.1586, 0.1579, 0.0116], ["N", 0.3318, 0.4968, 0.0122], ["N", 0.4982, 0.8262, 0.0136], ["N", 0.4983, 0.3319, 0.0134], ["N", 0.6746, 0.6642, 0.0145], ["N", 0.8266, 0.9931, 0.0123], ["N", 0.6686, 0.1668, 0.0146], ["N", 0.8327, 0.4907, 0.0148], ["N", 0.0049, 0.8368, 0.0129], ["N", 0.0089, 0.3309, 0.0142], ["Ga", 0.1657, 0.6668, 0.0538], ["Ga", 0.3342, 0.9979, 0.0555], ["Ga", 0.1613, 0.1654, 0.0536], ["Ga", 0.331, 0.4996, 0.0539], ["Ga", 0.4999, 0.8316, 0.054], ["Ga", 0.5015, 0.334, 0.0557], ["Ga", 0.6698, 0.6683, 0.055], ["Ga", 0.8325, 0.9965, 0.0539], ["Ga", 0.6657, 0.1669, 0.0554], ["Ga", 0.8341, 0.4998, 0.0545], ["Ga", 0.0009, 0.8346, 0.0534], ["Ga", 0.0031, 0.3357, 0.0549], ["N", 0.0, 0.5, 0.0681], ["N", 0.1667, 0.8333, 0.0681], ["N", 0.0, 0.0, 0.0681], ["N", 0.1667, 0.3333, 0.0681], ["N", 0.3333, 0.6667, 0.0681], ["N", 0.3333, 0.1667, 0.0681], ["N", 0.5, 0.5, 0.0681], ["N", 0.6667, 0.8333, 0.0681], ["N", 0.5, 0.0, 0.0681], ["N", 0.6667, 0.3333, 0.0681], ["N", 0.8333, 0.6667, 0.0681], ["N", 0.8333, 0.1667, 0.0681], ["Ga", 0.0, 0.5, 0.1092], ["Ga", 0.1667, 0.8333, 0.1092], ["Ga", 0.0, 0.0, 0.1092], ["Ga", 0.1667, 0.3333, 0.1092], ["Ga", 0.3333, 0.6667, 0.1092], ["Ga", 0.3333, 0.1667, 0.1092], ["Ga", 0.5, 0.5, 0.1092], ["Ga", 0.6667, 0.8333, 0.1092], ["Ga", 0.5, 0.0, 0.1092], ["Ga", 0.6667, 0.3333, 0.1092], ["Ga", 0.8333, 0.6667, 0.1092], ["Ga", 0.8333, 0.1667, 0.1092], ["N", 0.1667, 0.6667, 0.1227], ["N", 0.3333, 1.0, 0.1227], ["N", 0.1667, 0.1667, 0.1227], ["N", 0.3333, 0.5, 0.1227], ["N", 0.5, 0.8333, 0.1227], ["N", 0.5, 0.3333, 0.1227], ["N", 0.6667, 0.6667, 0.1227], ["N", 0.8333, 1.0, 0.1227], ["N", 0.6667, 0.1667, 0.1227], ["N", 0.8333, 0.5, 0.1227], ["N", 0.0, 0.8333, 0.1227], ["N", 1.0, 0.3333, 0.1227], ["Ga", 0.1667, 0.6667, 0.1639], ["Ga", 0.3333, 1.0, 0.1639], ["Ga", 0.1667, 0.1667, 0.1639], ["Ga", 0.3333, 0.5, 0.1639], ["Ga", 0.5, 0.8333, 0.1639], ["Ga", 0.5, 0.3333, 0.1639], ["Ga", 0.6667, 0.6667, 0.1639], ["Ga", 0.8333, 1.0, 0.1639], ["Ga", 0.6667, 0.1667, 0.1639], ["Ga", 0.8333, 0.5, 0.1639], ["Ga", 0.0, 0.8333, 0.1639], ["Ga", 1.0, 0.3333, 0.1639], ["N", 0.0, 0.5, 0.1773], ["N", 0.1667, 0.8333, 0.1773], ["N", 0.0, 0.0, 0.1773], ["N", 0.1667, 0.3333, 0.1773], ["N", 0.3333, 0.6667, 0.1773], ["N", 0.3333, 0.1667, 0.1773], ["N", 0.5, 0.5, 0.1773], ["N", 0.6667, 0.8333, 0.1773], ["N", 0.5, 0.0, 0.1773], ["N", 0.6667, 0.3333, 0.1773], ["N", 0.8333, 0.6667, 0.1773], ["N", 0.8333, 0.1667, 0.1773], ["Ga", 0.0, 0.5, 0.2185], ["Ga", 0.1667, 0.8333, 0.2185], ["Ga", 0.0, 0.0, 0.2185], ["Ga", 0.1667, 0.3333, 0.2185], ["Ga", 0.3333, 0.6667, 0.2185], ["Ga", 0.3333, 0.1667, 0.2185], ["Ga", 0.5, 0.5, 0.2185], ["Ga", 0.6667, 0.8333, 0.2185], ["Ga", 0.5, 0.0, 0.2185], ["Ga", 0.6667, 0.3333, 0.2185], ["Ga", 0.8333, 0.6667, 0.2185], ["Ga", 0.8333, 0.1667, 0.2185], ["N", 0.1667, 0.6667, 0.2319], ["N", 0.3333, 1.0, 0.2319], ["N", 0.1667, 0.1667, 0.2319], ["N", 0.3333, 0.5, 0.2319], ["N", 0.5, 0.8333, 0.2319], ["N", 0.5, 0.3333, 0.2319], ["N", 0.6667, 0.6667, 0.2319], ["N", 0.8333, 1.0, 0.2319], ["N", 0.6667, 0.1667, 0.2319], ["N", 0.8333, 0.5, 0.2319], ["N", 0.0, 0.8333, 0.2319], ["N", 1.0, 0.3333, 0.2319], ["H", 0.3333, 1.0, 0.2534], ["H", 0.1667, 0.1667, 0.2534], ["H", 0.3333, 0.5, 0.2534], ["H", 0.5, 0.8333, 0.2534], ["H", 0.6667, 0.6667, 0.2534], ["H", 0.6667, 0.1667, 0.2534], ["H", 0.8333, 0.5, 0.2534], ["H", 0.0, 0.8333, 0.2534], ["H", 1.0, 0.3333, 0.2534], ["N", 0.6286, 0.6768, 0.678], ["La", 0.4706, 0.9482, 0.7103], ["N", 0.9404, 0.6769, 0.8108], ["O", 0.7215, 0.9423, 0.7954], ["O", 0.1823, 0.3165, 0.8032], ["O", 0.5062, 0.3563, 0.6772], ["N", 0.1238, 0.421, 0.7035], ["O", 0.155, 0.8636, 0.6306], ["La", 0.3055, 0.4925, 0.6722], ["O", 0.4454, 0.9661, 0.6285], ["N", 0.0693, 0.6721, 0.7272], ["O", 0.1864, 0.74, 0.8376], ["O", 0.8153, 0.5273, 0.674], ["Al", 0.8183, 0.4681, 0.9499], ["La", 0.8089, 0.2906, 0.8777], ["Al", 0.669, 0.5243, 0.8401], ["O", 0.4198, 0.5194, 0.8829], ["La", 0.7762, 0.9682, 0.6656], ["Al", 0.7873, 0.1142, 0.8099], ["O", 0.8292, 0.1521, 0.6327], ["O", 0.2355, 0.0238, 0.9125], ["La", 0.8802, 0.8683, 0.8156], ["O", 0.9205, 0.2238, 0.9182], ["O", 0.5198, 0.5012, 0.6265], ["Al", 0.1008, 0.2418, 0.7074], ["Al", 0.5191, 0.63, 0.8521], ["Al", 0.3607, 0.1983, 0.693], ["O", 0.6501, 0.3276, 0.9612], ["O", 0.657, 0.8086, 0.6252], ["N", 0.9323, 0.9578, 0.9549], ["O", 0.484, 0.4618, 0.8369], ["Al", 0.5092, 0.9205, 0.8856], ["Al", 0.7475, 0.7214, 0.7481], ["La", 0.4974, 0.7465, 0.7838], ["O", 0.123, 0.0384, 0.8276], ["Al", 0.6442, 0.6636, 0.6412], ["O", 0.8406, 0.4677, 0.9135], ["N", 0.6467, 0.8089, 0.7372], ["La", 0.8521, 0.0428, 0.7478], ["O", 0.7033, 0.167, 0.8346], ["Al", 0.7603, 0.2822, 0.7556], ["N", 0.7095, 0.7092, 0.849], ["Al", 0.528, 0.6862, 0.7111], ["O", 0.2338, 0.8945, 0.9631], ["Al", 0.3692, 0.3549, 0.864], ["O", 0.3994, 0.8884, 0.798], ["O", 0.9915, 0.4629, 0.8452], ["La", 0.1755, 0.9513, 0.8674], ["Al", 0.0019, 0.6313, 0.8423], ["O", 0.4304, 0.9602, 0.8571], ["Al", 0.8845, 0.5355, 0.73], ["O", 0.9227, 0.8635, 0.7537], ["Al", 0.9966, 0.851, 0.6442], ["La", 0.0503, 0.4203, 0.7953], ["O", 0.9668, 0.501, 0.6287], ["Al", 0.8021, 0.76, 0.9456], ["O", 0.1892, 0.2971, 0.8611], ["O", 0.6665, 0.0721, 0.6859], ["O", 0.3662, 0.7844, 0.9041], ["N", 0.4403, 0.2555, 0.7276], ["Al", 0.5586, 0.4335, 0.714], ["La", 0.4432, 0.1006, 0.9356], ["O", 0.4513, 0.5068, 0.7221], ["O", 0.3028, 0.9628, 0.7439], ["La", 0.4398, 0.634, 0.9289], ["Al", 0.7873, 0.5521, 0.7909], ["O", 0.9927, 0.6927, 0.8767], ["Al", 0.8214, 0.5922, 0.8934], ["O", 0.9525, 0.9581, 0.8807], ["O", 0.1124, 0.1791, 0.741], ["N", 0.1859, 0.3447, 0.6318], ["O", 0.8303, 0.6816, 0.627], ["La", 0.0816, 0.1132, 0.9212], ["Al", 0.1969, 0.5954, 0.7249], ["N", 0.8604, 0.6452, 0.9613], ["O", 0.5965, 0.0855, 0.9041], ["La", 0.1384, 0.7002, 0.9347], ["O", 0.8159, 0.3536, 0.7209], ["Al", 0.4333, 0.1344, 0.7543], ["N", 0.6381, 0.7662, 0.959], ["N", 0.7557, 0.6966, 0.9096], ["N", 0.7426, 0.5831, 0.7238], ["O", 0.6674, 0.3692, 0.627], ["La", 0.0911, 0.9042, 0.7177], ["Al", 0.8277, 0.5189, 0.6388], ["La", 0.5027, 0.1835, 0.8255], ["O", 0.1509, 0.5046, 0.9131], ["O", 0.5924, 0.1355, 0.7534], ["N", 0.2049, 0.2036, 0.6824], ["O", 0.0238, 0.0146, 0.6296], ["Al", 0.1093, 0.1911, 0.8308], ["O", 0.6711, 0.4183, 0.8125], ["Al", 0.0511, 0.3735, 0.9388], ["O", 0.5555, 0.0156, 0.9632], ["La", 0.2127, 0.5411, 0.8677], ["La", 0.8796, 0.3106, 0.6783], ["N", 0.372, 0.7048, 0.7029], ["La", 0.3153, 0.3355, 0.7638], ["Al", 0.3677, 0.8245, 0.8325], ["O", 0.6952, 0.6433, 0.7815], ["O", 0.8355, 0.4665, 0.7661], ["N", 0.9742, 0.4563, 0.9608], ["Al", 0.7884, 0.6634, 0.6884], ["O", 0.3896, 0.1897, 0.7849], ["N", 0.2373, 0.6004, 0.7652], ["Al", 0.3275, 0.0058, 0.6437], ["O", 0.9226, 0.1327, 0.6992], ["O", 0.9313, 0.1292, 0.8284], ["Al", 0.7751, 0.8193, 0.8823], ["O", 0.305, 0.6639, 0.9611], ["La", 0.1716, 0.774, 0.7776], ["Al", 0.1778, 0.1858, 0.6444], ["O", 0.7281, 0.4617, 0.8671], ["N", 0.4166, 0.6931, 0.836], ["O", 0.3898, 0.2096, 0.8655], ["N", 0.3425, 0.1755, 0.6302], ["N", 0.8574, 0.2242, 0.7772], ["O", 0.3329, 0.0293, 0.6806], ["N", 0.1661, 0.3134, 0.9551], ["Al", 0.5039, 0.3407, 0.6409], ["O", 0.6446, 0.8749, 0.891], ["La", 0.7276, 0.0072, 0.9365], ["N", 0.9356, 0.8358, 0.679]]}, "definitions": "The barrier for holes is the channel's valence edge less the insulator's, and that for electrons is the insulator's conduction edge less the channel's. By our own rule, the glass's valence edge passes over one filled level for every 20 anions, which in oxides usually puts it 0.2 to 0.7 eV under the highest, and with nitrogen can put it further. Its conduction edge passes over up to as many empty levels that are spread over fewer than ten atoms.", "run_times": ["r²SCAN and HSE06 on the channel's crystal (4 atoms): 11 s on 16 vCPUs (Intel Xeon).", "melt, quench and vibrations of the glass with PET-MAD, 6 runs (115 atoms): 1,053 to 2,786 s each on 4 vCPUs (AMD EPYC, Intel Xeon).", "r²SCAN relaxation of the glass in the DFT code, 6 runs (115 atoms): 162 to 498 s each on 16 vCPUs (AMD EPYC, Intel Xeon).", "levels of the glass in the DFT code, once with HSE06 and twice with dielectric-dependent PBE0, 6 runs (115 atoms): 382 to 1,096 s each on 16 vCPUs (AMD EPYC, Intel Xeon).", "melt and quench of the insulator on the channel with PET-MAD, 10 runs (291 atoms): 947 to 2,076 s each on 16 vCPUs (AMD EPYC).", "r²SCAN relaxation of the stack in the DFT code, 10 runs (381 atoms): 476 to 1,132 s each on 16 vCPUs (Intel Xeon)."]}